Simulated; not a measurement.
{"formula": "Zr4N3", "space_group": "C2/m", "property": "optical response and colour of a metal", "method": {"name": "r²SCAN", "program": "dft", "known_error": "In our tests on 21 metals, its reflectance near 633 nm missed the measured one by 4 percentage points in the median, but by 19 to 28 in copper, TiN and AuAl₂, and in an earlier test by 38 in VN."}, "notes": ["The spectrum is that of independent particles, without local fields or spin–orbit coupling. The free electrons' damping isn't calculated, but taken as 0.1 eV. The transitions between bands are smeared by 0.1 eV, and their lifetimes, which would smooth peaks and dips, are left out.", "A reflectance is a flat surface's at normal incidence, and the colour is that of its mirror reflection in daylight. They and ε are means over polarisations. The film is free-standing and has that mean ε, and the sunlight is AM1.5G. The sphere is far smaller than the wavelength, and a value for a range is a mean over photon energy.", "The lowest plasmon is taken as the first energy at which ε₁ rises through zero with an ε₂ under 2, or under 5 if that zero is sharp. The strongest peak of energy loss can lie far higher. Over 8 eV ε₁ often grazes zero, so the plasmon can be many eV wide, and another zero could have counted. Its energy hasn't been tested against measurement."], "caution": "The crystal's structure or ground state is in some doubt; see the notes after the results.", "structure": {"cell": {"a": 12.059, "b": 3.227, "c": 5.628, "beta": 117.57}, "sites": [["Zr", "4i", 0.1278, 0, 0.4529], ["Zr", "4i", 0.3722, 0, 0.0297], ["N", "2a", 0, 0, 0], ["N", "4i", 0.2598, 0, 0.258]], "relaxed_in": "r²SCAN", "starting_structure": "a calculated one from the Alexandria database"}, "values": {"unscreened_plasma_energy_of_free_electrons_eV": 3.68, "least_unscreened_plasma_energy_over_polarisations_eV": 3.27, "polarisation_of_plasmon_and_onset": "in the direction in which the crystal conducts best", "lowest_plasmon_eV": 14.59, "interband_onset_eV": null, "reflectance_percent": {"450 nm": 43, "550 nm": 48, "633 nm": 53, "650 nm": 53}, "permittivity_at_633_nm": {"ε1": -0.09, "ε2": 17}, "interband_ε2": {"0.5 eV": 35, "0.75 eV": 23, "1 eV": 20, "1.25 eV": 19, "1.5 eV": 21, "2 eV": 16, "3 eV": 8.3, "5 eV": 8.0}, "plasmonic_quality_−ε1/ε2_at_633_nm": 0.01, "colour_CIELAB": {"L*": 75, "a*": 1, "b*": 6, "C*": 7}, "sunlight_absorbed_by_an_opaque_piece_percent": 49, "daylight_through_a_10_nm_film_percent": 31, "width_of_hyperbolic_range_eV": 0.0, "absorption_of_a_small_sphere_in_water_um2_per_um3": {"400 to 700 nm": 20, "700 to 1350 nm": 5.9}, "mean_interband_ε2_from_800_to_2500_nm": 22}, "ground_state": {"method": "r²SCAN", "program": "dft", "energy_above_hull_meV_per_atom": 45, "magnetic_order": "none"}, "notes_on_the_results": {"notes": ["The free electrons' plasma energy is 3.68 eV (4.2 at 26° from c, 3.5 at 53° from a and 3.3 along b). The plasmon is given for light polarised in the direction in which the crystal conducts best. That polarisation's ε₁ first rises through zero at 1.11 eV, but with an ε₂ of 17 that is too damped to count as a plasmon. The lowest zero that is sharp, or has little loss, is the plasmon at 14.59 eV.", "Up to 8 eV, the mean ε₂ of the transitions between bands has a local peak of 9.2 at 4.6 eV. For light polarised in the direction in which the crystal conducts best, the ε₂ of the transitions between bands is already over 1 at 0.3 eV, the lowest energy that is looked at, so no onset is given. A clear window, in which it stays under 1 just above the plasmon, is looked for only where the plasmon lies under 5 eV.", "At 633 nm, by axis, ε is −7.1 + 16i at 39° from a, 3.4 + 18i along b and 3.5 + 18i at 12° from c. Depending on the polarisation, the reflectance runs from 49 to 60%, a contrast of 12 points by the unrounded values.", "Between 0.5 and 5 eV, a small sphere of it in water absorbs with its most prominent peak at 3.17 eV, where its cross-section for each volume is 33 μm² per μm³ and ε is −0.62 + 5.4i for the polarisation that absorbs most. By 5 eV that cross-section has risen further, to 42. The sphere's plasmon needs ε₁ near −3.5 and a small ε₂.", "From 0.81 eV to 3.26 eV, ε₁ is negative for one polarisation and positive for another, and that is the widest of several such stretches. But to count as hyperbolic it has to be larger in size than ε₂ in both, and no such range is 0.05 eV wide. Within that stretch it comes nearest at 3.00 eV, where ε is −2.6 + 7.1i along a and 3.4 + 9.1i along b.", "The remaining notes are on the crystal's structure and ground state.", "Another structure of this formula, one from OQMD in space group C2/m too but with its atoms arranged differently, lies 43 meV per atom below the crystal."]}, "run_times": {"this_property": ["r²SCAN single point with independent-particle optics (7 atoms, 648 k-points, 324-point k-mesh for the optics, 83 bands, k·p interpolation between the k-points): 58 s on 4 vCPUs (AMD EPYC)."]}}